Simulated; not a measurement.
{"formula": "YU3P4", "space_group": "Cmmm", "property": "Bader charges", "method": {"name": "r²SCAN, with Bader's analysis of the density", "program": "our DFT code", "known_error": "In our tests on over 100 crystals, our DFT code's and VASP's mean charges of an element differed by 0.01 e in the median, and by about 0.3 e at most, in perchlorates, where our DFT code's match a calculation with all the electrons."}, "notes": ["A Bader charge is not an oxidation state: in a salt it's usually smaller, and in an alloy it also counts how the atoms share the space.", "Our own script averages the atoms' charges, and gives any maximum of the density on a bond between two like atoms of a non-metal or metalloid to those atoms.", "Electrons between the atoms, as in an electride, count as an atom's unless the density has a maximum there.", "The values leave out spin–orbit coupling.", "The remaining notes are on the crystal's structure and ground state.", "A partly filled 5f shell has several states in r²SCAN, and a calculation can end in one that is up to 0.1 eV per atom above the lowest, with another gap and another ranking of the magnetic orders. In our tests, r²SCAN's volumes for metals with moments on uranium ran from 4% too small to 7% too large.", "DFT can miss strong correlation in the 5f bands of uranium, so the real states at the Fermi level may be quite different.", "r²SCAN can give a metal moments that are too large, or that the real one lacks, and can choose the wrong order."], "caution": "The crystal's structure or ground state is in some doubt; see the notes after the results.", "structure": {"cell": {"a": 8.156, "b": 11.435, "c": 3.963}, "sites": [["Y", "2a", 0, 0, 0], ["U", "2b", 0.5, 0, 0], ["U", "4f", 0.25, 0.25, 0.5], ["P", "4h", 0.2515, 0, 0.5], ["P", "4i", 0, 0.2483, 0]], "relaxed_in": "r²SCAN", "starting_structure": "a calculated one from the Alexandria database"}, "values": {"mean_charges_e": {"Y": 1.8, "U": 1.68, "P": -1.71}, "mean_basin_volumes_Å3": {"Y": 15.2, "U": 21.2, "P": 26.5}}, "ground_state": {"method": "r²SCAN", "program": "our DFT code", "energy_above_hull_meV_per_atom": 13, "magnetic_order": "ferromagnetic"}, "notes_on_the_results": {"notes": ["The remaining notes are on the crystal's structure and ground state.", "The ground state's moments on uranium are the spins alone, without the orbital moments that spin–orbit coupling brings. The real moments on uranium, and their order, may be quite different, and in many such metals they vanish."]}, "run_times": {"this_property": ["Our DFT code, r²SCAN single point with Bader charges (8 atoms, 528 k-points, spin-polarised): 89 s on 16 vCPUs (Intel Xeon)."]}}